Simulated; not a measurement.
{"series": "Ions by the loss of EtCp from Ga(EtCp)Meₙ, in the gas", "what_changes": "the number of Me ligands, n", "about": "These values are gathered from the members' own records, and the series may have further members that aren't given here. A pair of members is compared in the methods that have both. The methods disagree on it if two put it in opposite orders, each by more than any stated margin, and it's otherwise too close to tell if one is within that margin. Signs are counted likewise. A percentage is null where the mean size is within the margin. Agreement between methods doesn't show that they're right.", "quantities": [{"quantity": "the threshold at 0 K of dissociative attachment, with the electron on what is lost, in eV", "methods_and_checks": ["A threshold is the least energy that an electron has to bring for the parts at rest, with no barrier or resonance calculated, and a negative one means that the step gives out energy. Single points in PySCF, in a triple-zeta basis with diffuse functions (quadruple zeta for CCSD(T)), on ωB97X-D3(BJ) structures, with a shared spin–orbit shift and, unless the value is vertical, zero-point energy. A member may never have been made. Each ion has the lowest form that any start reached. Other isomers weren't searched for, and may lie lower. Thresholds of attachment aren't checked against measurements."], "members": [{"member": "e⁻ + Ga(EtCp) → Ga + EtCp⁻", "ωB97M-V": 1.85, "PBE0-D3(BJ)": 1.88, "r²SCAN-D4": 1.9, "B2GP-PLYP-D3(BJ)": 1.94, "CCSD(T)": 1.88}, {"member": "e⁻ + Ga(EtCp)Me → GaMe + EtCp⁻", "ωB97M-V": -0.54, "PBE0-D3(BJ)": -0.37, "r²SCAN-D4": -0.29, "B2GP-PLYP-D3(BJ)": -0.43}, {"member": "e⁻ + Ga(EtCp)Me2 → GaMe2 + EtCp⁻", "ωB97M-V": 1.22, "PBE0-D3(BJ)": 1.24, "r²SCAN-D4": 1.2, "B2GP-PLYP-D3(BJ)": 1.31}], "agreement": {"margin": 0.05, "all methods": {"on_each_member's_sign": {"agree": 3, "disagree": 0}, "on_each_pair's_order": {"agree": 3, "disagree": 0}}, "PBE0-D3(BJ) against ωB97M-V": {"on_each_member's_sign": {"agree": 3, "disagree": 0}, "on_each_pair's_order": {"agree": 3, "disagree": 0}, "mean_difference": 0.0733, "mean_absolute_difference_as_percent_of_the_mean_size": 6.1, "mean_absolute_difference_in_changes_between_members_as_percent_of_their_mean_size": 6.3}, "r²SCAN-D4 against ωB97M-V": {"on_each_member's_sign": {"agree": 3, "disagree": 0}, "on_each_pair's_order": {"agree": 3, "disagree": 0}, "mean_difference": 0.0933, "mean_absolute_difference_as_percent_of_the_mean_size": 8.9, "mean_absolute_difference_in_changes_between_members_as_percent_of_their_mean_size": 11.3}, "B2GP-PLYP-D3(BJ) against ωB97M-V": {"on_each_member's_sign": {"agree": 3, "disagree": 0}, "on_each_pair's_order": {"agree": 3, "disagree": 0}, "mean_difference": 0.0967, "mean_absolute_difference_as_percent_of_the_mean_size": 8.0, "mean_absolute_difference_in_changes_between_members_as_percent_of_their_mean_size": 0.8}}}, {"quantity": "the threshold at 0 K of dissociative ionisation, in eV", "methods_and_checks": ["A threshold is the least energy that an electron has to bring for the parts at rest, with no barrier or resonance calculated, and a negative one means that the step gives out energy. Single points in PySCF, in a triple-zeta basis with diffuse functions (quadruple zeta for CCSD(T)), on ωB97X-D3(BJ) structures, with a shared spin–orbit shift and, unless the value is vertical, zero-point energy. A member may never have been made. Each ion has the lowest form that any start reached. Other isomers weren't searched for, and may lie lower. The check that follows covers only the members that are marked as within it. On 16 measured thresholds of dissociative ionisation (of halomethanes, three hydrides and three carbonyls), ωB97M-V is off by a mean of 0.25 eV (2.1%), which passes the limit of 3% that was set beforehand, as do its trends."], "members": [{"member": "e⁻ + Ga(EtCp) → Ga⁺ + EtCp + 2 e⁻", "ωB97M-V": 9.43, "PBE0-D3(BJ)": 9.53, "r²SCAN-D4": 9.64, "B2GP-PLYP-D3(BJ)": 9.61, "CCSD(T)": 9.58}, {"member": "e⁻ + Ga(EtCp)Me → GaMe⁺ + EtCp + 2 e⁻", "ωB97M-V": 8.94, "PBE0-D3(BJ)": 8.96, "r²SCAN-D4": 9.01, "B2GP-PLYP-D3(BJ)": 9.07}, {"member": "e⁻ + Ga(EtCp)Me2 → GaMe2⁺ + EtCp + 2 e⁻", "ωB97M-V": 8.77, "PBE0-D3(BJ)": 8.76, "r²SCAN-D4": 8.77, "B2GP-PLYP-D3(BJ)": 8.91}], "agreement": {"margin": 0.05, "all methods": {"on_each_member's_sign": {"agree": 3, "disagree": 0}, "on_each_pair's_order": {"agree": 3, "disagree": 0}}, "PBE0-D3(BJ) against ωB97M-V": {"on_each_member's_sign": {"agree": 3, "disagree": 0}, "on_each_pair's_order": {"agree": 3, "disagree": 0}, "mean_difference": 0.0367, "mean_absolute_difference_as_percent_of_the_mean_size": 0.5, "mean_absolute_difference_in_changes_between_members_as_percent_of_their_mean_size": 16.7}, "r²SCAN-D4 against ωB97M-V": {"on_each_member's_sign": {"agree": 3, "disagree": 0}, "on_each_pair's_order": {"agree": 3, "disagree": 0}, "mean_difference": 0.0933, "mean_absolute_difference_as_percent_of_the_mean_size": 1.0, "mean_absolute_difference_in_changes_between_members_as_percent_of_their_mean_size": 31.8}, "B2GP-PLYP-D3(BJ) against ωB97M-V": {"on_each_member's_sign": {"agree": 3, "disagree": 0}, "on_each_pair's_order": {"agree": 3, "disagree": 0}, "mean_difference": 0.15, "mean_absolute_difference_as_percent_of_the_mean_size": 1.7, "mean_absolute_difference_in_changes_between_members_as_percent_of_their_mean_size": 7.6}}}, {"quantity": "the threshold at 0 K of dissociative attachment, with the electron on what remains, in eV", "methods_and_checks": ["A threshold is the least energy that an electron has to bring for the parts at rest, with no barrier or resonance calculated, and a negative one means that the step gives out energy. Single points in PySCF, in a triple-zeta basis with diffuse functions (quadruple zeta for CCSD(T)), on ωB97X-D3(BJ) structures, with a shared spin–orbit shift and, unless the value is vertical, zero-point energy. A member may never have been made. Each ion has the lowest form that any start reached. Other isomers weren't searched for, and may lie lower. Thresholds of attachment aren't checked against measurements."], "members": [{"member": "e⁻ + Ga(EtCp) → Ga⁻ + EtCp", "note": "One determinant may give only part of the spin–orbit lowering of the free Ga⁻, so thresholds that produce it may be too high.", "ωB97M-V": 3.34, "PBE0-D3(BJ)": 3.16, "r²SCAN-D4": 3.06, "B2GP-PLYP-D3(BJ)": 3.49, "CCSD(T)": 3.35}, {"member": "e⁻ + Ga(EtCp)Me2 → GaMe2⁻ + EtCp", "ωB97M-V": 1.91, "PBE0-D3(BJ)": 1.97, "r²SCAN-D4": 1.88, "B2GP-PLYP-D3(BJ)": 2.11}], "agreement": {"margin": 0.05, "all methods": {"on_each_member's_sign": {"agree": 2, "disagree": 0}, "on_each_pair's_order": {"agree": 1, "disagree": 0}}, "PBE0-D3(BJ) against ωB97M-V": {"on_each_member's_sign": {"agree": 2, "disagree": 0}, "on_each_pair's_order": {"agree": 1, "disagree": 0}, "mean_difference": -0.06, "mean_absolute_difference_as_percent_of_the_mean_size": 4.6, "mean_absolute_difference_in_changes_between_members_as_percent_of_their_mean_size": 16.8}, "r²SCAN-D4 against ωB97M-V": {"on_each_member's_sign": {"agree": 2, "disagree": 0}, "on_each_pair's_order": {"agree": 1, "disagree": 0}, "mean_difference": -0.155, "mean_absolute_difference_as_percent_of_the_mean_size": 5.9, "mean_absolute_difference_in_changes_between_members_as_percent_of_their_mean_size": 17.5}, "B2GP-PLYP-D3(BJ) against ωB97M-V": {"on_each_member's_sign": {"agree": 2, "disagree": 0}, "on_each_pair's_order": {"agree": 1, "disagree": 0}, "mean_difference": 0.175, "mean_absolute_difference_as_percent_of_the_mean_size": 6.7, "mean_absolute_difference_in_changes_between_members_as_percent_of_their_mean_size": 3.5}}}]}